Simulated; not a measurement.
{"formula": "C15H18NOP", "space_group": "P2_1", "property": "spin–orbit splittings at the band edges", "method": {"name": "r²SCAN with spin–orbit coupling", "program": "dft", "known_error": "In our tests on 11 semiconductors with no atom heavier than tellurium, r²SCAN's split-off energies were typically 5% under the measured ones (in Carrier and Wei, arXiv:cond-mat/0403409), while its gaps are usually too narrow, and its spin splittings have had only one test against measurement (Sakano et al., arXiv:1205.3005)."}, "notes": ["The bands, and so the gap, were made self-consistent with spin–orbit coupling, with no atom moved.", "Coordinates of k are in the reciprocal axes of the conventional cell.", "The remaining notes are on the crystal's structure and ground state.", "In a crystal of molecules, the gap in r²SCAN+rVV10 was typically 35 to 45% narrower than by G₀W₀ in our tests."], "structure": {"cell": {"a": 7.883, "b": 7.528, "c": 11.74, "beta": 106.86}, "sites": [["C", "2a", 0.0335, 0, 0.3084], ["C", "2a", 0.1073, 0.5695, 0.6383], ["C", "2a", 0.1053, 0.5196, 0.5237], ["C", "2a", 0.1527, 0.3621, 0.8793], ["C", "2a", 0.1919, 0.1257, 0.3404], ["C", "2a", 0.2109, 0.3601, 0.0059], ["C", "2a", 0.2212, 0.5944, 0.4673], ["C", "2a", 0.2319, 0.6944, 0.6982], ["C", "2a", 0.2272, 0.2384, 0.8175], ["C", "2a", 0.3416, 0.7231, 0.5272], ["C", "2a", 0.3357, 0.234, 0.0641], ["C", "2a", 0.3479, 0.77, 0.6433], ["C", "2a", 0.3531, 0.1171, 0.879], ["C", "2a", 0.408, 0.1118, 0.0027], ["C", "2a", 0.467, 0.7601, 0.3671], ["H", "2a", 0.0223, 0.0651, 0.131], ["H", "2a", 0.0106, 0.4203, 0.4764], ["H", "2a", 0.0521, 0.0021, 0.9558], ["H", "2a", 0.0766, 0.8698, 0.3482], ["H", "2a", 0.1483, 0.6767, 0.0381], ["H", "2a", 0.1524, 0.2566, 0.301], ["H", "2a", 0.1856, 0.2376, 0.7211], ["H", "2a", 0.217, 0.5523, 0.3783], ["H", "2a", 0.2381, 0.7329, 0.7885], ["H", "2a", 0.2409, 0.1421, 0.4365], ["H", "2a", 0.3, 0.0758, 0.3087], ["H", "2a", 0.3392, 0.7723, 0.299], ["H", "2a", 0.3771, 0.2324, 0.1606], ["H", "2a", 0.4087, 0.0239, 0.8292], ["H", "2a", 0.4461, 0.8667, 0.6886], ["H", "2a", 0.4371, 0.3494, 0.6533], ["H", "2a", 0.5047, 0.0152, 0.0501], ["H", "2a", 0.4872, 0.1227, 0.6307], ["P", "2a", 0.134, 0.5157, 0.0989], ["O", "2a", 0.4561, 0.8121, 0.4811], ["N", "2a", 0.0273, 0.4807, 0.82]], "relaxed_in": "r²SCAN+rVV10", "starting_structure": "a measured one from the Crystallography Open Database"}, "values": {"r²SCAN_gap_without_the_coupling_eV": 3.33, "r²SCAN_gap_with_the_coupling_eV": 3.33, "valence_top_at": "zone-boundary point k = (0.5, 0, −0.5)", "conduction_bottom_at": "Γ", "valence_spin_splitting_meV": 0, "valence_spin_splitting_coefficient_α_eV_Å": "under 0.05", "conduction_spin_splitting_meV": 0, "conduction_spin_splitting_coefficient_α_eV_Å": "under 0.05"}, "ground_state": {"method": "r²SCAN+rVV10", "program": "dft", "energy_above_hull_meV_per_atom": 197, "magnetic_order": "none"}, "notes_on_the_results": {"notes": ["Without the coupling, neither edge is a threefold level that lies clear of the other bands, so no split-off energy is given.", "Spins at the valence edge: the band's two branches lie within 1 meV of each other. Near the zone-boundary point k = (0.5, 0, −0.5) they have no splitting that is linear in k, or one with a coefficient under 0.05 eV Å.", "Spins at the conduction edge: the band's two branches lie within 1 meV of each other. Near Γ they have no splitting that is linear in k, or one with a coefficient under 0.05 eV Å."]}, "run_times": {"this_property": ["r²SCAN single point, 2 runs (72 atoms): 6 s (18 k-points) and 22 s (60 k-points) on 16 vCPUs (AMD EPYC).", "r²SCAN single point with band energies, 3 runs (72 atoms, 18 k-points): from 22 s (bands at 22 k-points) to 44 s (bands at 69 k-points) on 16 vCPUs (AMD EPYC), summing to 90 s.", "r²SCAN+SOC single point with band energies (72 atoms, 18 k-points, with a search for the band edges over many further k-points): 2.1 min on 16 vCPUs (AMD EPYC).", "Together these used 65 vCPU-minutes."]}}